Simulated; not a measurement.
{"formula": "C5H8F4N2O", "space_group": "C2/c", "property": "relaxed structure and formation energy", "method": {"name": "r²SCAN+rVV10", "program": "dft", "known_error": "On molecular and organic crystals with hydrogen in our tests, none with a Hubbard U, it put 14 formation energies 0.1 eV per atom below their measured enthalpies, and made volumes 5% too small, on average. Its competing phases and elements may have used any of our builds. Put on one zero, their energies agreed within 0.13 meV per atom in nine of ten, but about one magnetic run in fifty ended in another state."}, "notes": ["A learned potential took the relaxation's first steps, and DFT finished it. No distortion of lower symmetry was looked for, except any that an order of spins or orbitals brings, so the crystal may be unstable against one.", "The hull is built from a list of measured and predicted phases of these elements, in the same method. Most of those were relaxed by a learned potential and then loosely by DFT, which in a few left the potential's cell as it was.", "The formation energy leaves out zero-point energy, which matters with so much hydrogen.", "The cohesive energy is relative to free atoms, and not to free molecules.", "An organic compound can lie far above the hull and still keep, since its bonds change only over high barriers.", "The groups are judged by their atoms' distances, and leave out bonds to metals.", "A label such as C1 counts that element's sites, in the structure's order.", "The formation energy is relative to graphite, H₂ molecules, O₂ molecules, N₂ molecules and F₂ molecules.", "Our list of phases has no other structure of this formula, so none was compared.", "In a crystal of molecules, the gap in r²SCAN+rVV10 was typically 35 to 45% narrower than by G₀W₀ in our tests."], "structure": {"cell": {"a": 9.994, "b": 10.467, "c": 6.734, "beta": 106.48}, "sites": [["C", "4e", 0, 0.1902, 0.25], ["C", "8f", 0.0094, 0.2697, 0.0651], ["C", "8f", 0.1075, 0.081, 0.3132], ["H", "8f", 0.0332, 0.2095, 0.9469], ["H", "8f", 0.0876, 0.3219, 0.5025], ["H", "8f", 0.1607, 0.0755, 0.4787], ["H", "8f", 0.1832, 0.0752, 0.2241], ["O", "4e", 0, 0.9843, 0.25], ["N", "8f", 0.1136, 0.3709, 0.1316], ["F", "8f", 0.1197, 0.4283, 0.945], ["F", "8f", 0.2442, 0.3049, 0.1934]], "relaxed_in": "r²SCAN+rVV10", "before_relaxation": {"source": "a measured one from the Crystallography Open Database", "space_group": "C2/c", "cell": {"a": 10.33, "b": 10.606, "c": 6.864, "beta": 105.93}, "sites": [["C", "4e", 0, 0.1893, 0.25], ["C", "8f", 0.0124, 0.2679, 0.0695], ["C", "8f", 0.1037, 0.0812, 0.3142], ["H", "8f", 0.0346, 0.2159, 0.974], ["H", "8f", 0.0654, 0.3128, 0.491], ["H", "8f", 0.148, 0.0769, 0.458], ["H", "8f", 0.1717, 0.0754, 0.238], ["O", "4e", 0, 0.9856, 0.25], ["N", "8f", 0.1136, 0.3682, 0.138], ["F", "8f", 0.1222, 0.4256, 0.9563], ["F", "8f", 0.2389, 0.3029, 0.197]]}}, "values": {"formation_energy_eV_per_atom": -0.251, "energy_above_hull_meV_per_atom": 716, "cohesive_energy_eV_per_atom": 3.91, "band_gap_eV": 4.83, "gap_is_direct": false, "least_direct_gap_eV": 4.86, "density_g_per_cm3": 1.85, "volume_Å3_per_atom": 8.44, "magnetic_order": "none", "covalent_groups_of_non_metals_per_formula_unit": {"C5H8F4N2O": 1}, "dimensions_of_bonding": 0, "is_polar": false, "nearest_neighbours_Å": {"C–H": 1.09, "N–F": 1.41, "C–O": 1.45, "C–C": 1.52}, "neighbours": {"C1": "4 C (2 at 1.52 and 2 at 1.54 Å)", "C2": "2 H at 1.09 Å (110° apart), 1 N at 1.46 Å and 1 C at 1.52 Å (N–C–C 110°)", "C3": "2 H at 1.09 Å (110° apart), 1 O at 1.45 Å and 1 C at 1.54 Å (O–C–C 92°)", "H1, H2, H3 and H4": "1 C at 1.09 Å", "O": "2 C at 1.45 Å (91° apart)", "N": "2 F at 1.41 and 1.43 Å and 1 C at 1.46 Å", "F1 and F2": "1 N at 1.41 to 1.43 Å"}, "lowest_mixture_of_other_formulas": [{"formula": "NH4(HF)3F", "space_group": "R3c", "share_of_atoms": 0.4, "formation_energy_eV_per_atom": -1.365, "structure_is_from": "the Materials Project"}, {"formula": "NH4HF2", "space_group": "Pmna", "share_of_atoms": 0.267, "formation_energy_eV_per_atom": -1.183, "structure_is_from": "the Materials Project"}, {"formula": "C", "share_of_atoms": 0.225}, {"formula": "CO2", "space_group": "Pa-3", "share_of_atoms": 0.075, "formation_energy_eV_per_atom": -1.384, "structure_is_from": "the Materials Project"}, {"formula": "N2", "space_group": "P4_2/mnm", "share_of_atoms": 0.033, "formation_energy_eV_per_atom": -0.047, "structure_is_from": "the Materials Project"}], "energy_above_that_mixture_meV_per_atom": 716}, "measured": ["Measured at 93 K: a = 10.330 Å, b = 10.606 Å, c = 6.864 Å and β = 105.93° (Gilardi et al., Acta Crystallographica E, 2003; COD 2203025). The relaxed volume is 6.6% smaller. In the measured cell, the relaxed fractional coordinates put every atom but H within 0.08 Å of its measured place, and every H within 0.25 Å. A measured place of H is often rough, above all where it was found with X-rays, which hardly see H and put it too near the atom that it is bonded to.", "Measured: volume 9.04 Å³/atom (93 K, diffraction)."], "notes_on_the_results": {"notes": ["Its volume ends 7% smaller than in the measured structure from which it began. The calculation leaves out thermal and zero-point expansion.", "The strongest bonds, judged by their lengths, form separate C₅H₈ON₂F₄ groups, and the shortest contact between those is H–H at 2.25 Å. Between atoms other than H it is F–F at 2.88 Å.", "The relaxed crystal is itself among the listed phases, and the Materials Project or the COD lists a sample in its space group.", "No moments survive from a start with parallel spins.", "The band gap is indirect, from the zone-boundary point k = (0, 1, 0) to a point near k = (0.67, 0.04, 0.28). At their nearest, the two edges' k-points lie 0.30 Å⁻¹ apart. The least direct gap lies at a point near k = (0.73, 0, 0.2). Here k is in the reciprocal axes of the conventional cell."]}, "run_times": {"relaxation_and_ground_state": ["The learned potential PET-MAD, first guess at the structure, which DFT may not use (40 atoms): 33 s on 4 vCPUs (Intel Xeon).", "r²SCAN+rVV10 single point (40 atoms, 30 k-points, spin-polarised): 3 s on one H100 GPU.", "r²SCAN+rVV10 relaxation (40 atoms, 30 k-points, 13 steps): 7 s on one H100 GPU.", "r²SCAN+rVV10 relaxation (40 atoms, 120 k-points, 2 steps): 12 s on 16 vCPUs (AMD EPYC).", "r²SCAN+rVV10 single point with band energies, 2 runs (40 atoms, 36 k-points): 9 s (bands at 29 k-points) and 13 s (bands at 76 k-points) on 16 vCPUs (AMD EPYC).", "Together these used 11 vCPU-minutes and 10 s of an H100."]}}